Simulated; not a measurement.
{"formula": "BaAu2Si2", "space_group": "P4/nmm", "property": "plasma frequency and Fermi velocity", "method": {"name": "r²SCAN", "program": "The DFT code and BoltzTraP2 26.3.1", "known_error": "In our tests on 28 metals, its plasma frequencies missed the measured ones by 13% in the median and were mostly too high, most of all in the magnets Fe and FeSn, at 1.7 and 2.6 times the measured."}, "notes": ["BoltzTraP2 interpolated the bands from 654 irreducible k-points. The sums over the Fermi surface are at 300 K, without spin–orbit coupling. The plasma frequency is Drude's, unscreened. All electrons are taken to have one mean free path λ, which isn't calculated. Correlations that make electrons heavier are left out."], "caution": "The crystal's structure or ground state is in some doubt; see the notes after the results.", "structure": {"origin_choice": 2, "cell": {"a": 4.524, "c": 10.427}, "sites": [["Ba", "2c", 0.25, 0.25, 0.2519], ["Au", "2a", 0.75, 0.25, 0], ["Au", "2c", 0.25, 0.25, 0.6196], ["Si", "2b", 0.75, 0.25, 0.5], ["Si", "2c", 0.25, 0.25, 0.8747]], "relaxed_in": "r²SCAN", "starting_structure": "a calculated one from the Open Quantum Materials Database"}, "values": {"plasma_frequency_eV": 4.99, "rms_fermi_velocity_1e5_m_per_s": 6.95, "resistivity_times_mean_free_path_1e-16_ohm_m2": 14.4, "lowest_plasma_frequency_eV": 3.49, "highest_plasma_frequency_eV": 5.59, "resistivity_times_mean_free_path_along_best_axis_1e-16_ohm_m2": 11.5, "resistivity_times_mean_free_path_along_worst_axis_1e-16_ohm_m2": 28.8}, "ground_state": {"method": "r²SCAN", "program": "dft", "energy_above_hull_meV_per_atom": 65, "magnetic_order": "none"}, "notes_on_the_results": {"notes": ["The plasma frequency is 5.59 eV in the ab plane and 3.49 along c, with a root mean square of 4.99. On their own k-mesh, these sums have 0.42 states per eV and atom at the Fermi level.", "The resistivity times λ is 11.5 × 10⁻¹⁶ Ω m² in the ab plane and 28.8 along c, with a harmonic mean of 14.4.", "The remaining notes are on the crystal's structure and ground state.", "Another structure of this formula, one built by analogy with a form of BaAu₂Ge₂, in space group I4/mmm, lies 6 meV per atom below the crystal."]}, "run_times": {"this_property": ["r²SCAN single point with band energies (10 atoms, 216 k-points, bands at 50 k-points): 18 s on 4 vCPUs (Intel Xeon).", "r²SCAN single point with band energies, 6 runs (10 atoms, 216 k-points): from 8 s (bands at 105 k-points) to 20 s (bands at 654 k-points) on 16 vCPUs (AMD EPYC), summing to 84 s.", "BoltzTraP2, band interpolation and Boltzmann transport, 4 runs (10 atoms, 5 bands): from 5 s (50 irreducible k-points) to 10 s (654 irreducible k-points) on 4 vCPUs (AMD EPYC), summing to 30 s.", "Together these used 26 vCPU-minutes."]}}